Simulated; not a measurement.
{"formula": "Cs3BiO3", "space_group": "P2_13", "property": "spin–orbit splittings at the band edges", "method": {"name": "r²SCAN with spin–orbit coupling", "program": "dft", "known_error": "In our tests on 11 semiconductors with no atom heavier than tellurium, r²SCAN's split-off energies were typically 5% under the measured ones (in Carrier and Wei, arXiv:cond-mat/0403409), while its gaps are usually too narrow, and its spin splittings have had only one test against measurement (Sakano et al., arXiv:1205.3005)."}, "notes": ["The bands, and so the gap, were made self-consistent with spin–orbit coupling, with no atom moved.", "Coordinates of k are in the reciprocal axes of the conventional cell.", "The remaining notes are on the crystal's structure and ground state.", "Without spin–orbit coupling, a wide gap in r²SCAN+rVV10 of an oxide of Bi is typically within about 10% of the measured edge of absorption."], "caution": "The crystal's structure or ground state is in some doubt; see the notes after the results.", "values": {"r²SCAN_gap_without_the_coupling_eV": 3.62, "r²SCAN_gap_with_the_coupling_eV": 3.55, "valence_top_at": "R", "conduction_bottom_at": "near k = (0.5, 0, 0.46)", "valence_spin_splitting_meV": 0, "valence_spin_splitting_coefficient_α_eV_Å": "under 0.05", "conduction_spin_splitting_meV": 0}, "structure": {"cell": {"a": 9.126}, "sites": [["Cs", "4a", 0.0289, 0.0289, 0.0289], ["Cs", "4a", 0.532, 0.532, 0.532], ["Cs", "4a", 0.7716, 0.7716, 0.7716], ["Bi", "4a", 0.2607, 0.2607, 0.2607], ["O", "12b", 0.0385, 0.255, 0.2979]], "relaxed_in": "r²SCAN+rVV10", "starting_structure": "a calculated one from the Materials Project"}, "ground_state": {"method": "r²SCAN+rVV10", "program": "dft", "energy_above_hull_meV_per_atom": 0, "magnetic_order": "none"}, "notes_on_the_results": {"notes": ["Without the coupling, neither edge is a threefold level that lies clear of the other bands, so no split-off energy is given.", "Spins at the valence edge: the band's two branches lie within 1 meV of each other. Near R they have no splitting that is linear in k, or one with a coefficient under 0.05 eV Å.", "Spins at the conduction edge: the band's two branches lie within 1 meV of each other. The edge lies 0.029 Å⁻¹ from M, where time reversal makes them meet, and 5.1 meV lower than the band there. That is more than the splitting, so the edge has been moved by something else, and no linear coefficient describes it.", "The remaining notes are on the crystal's structure and ground state.", "Learned potentials relaxed some other structures of this formula and put them higher, and DFT didn't calculate them, so one may still be lower."]}, "run_times": {"this_property": ["r²SCAN single point, 2 runs (28 atoms): 21 s (3×3×3 k-mesh) and 21 s (54 k-points) on 4 vCPUs.", "r²SCAN single point with band energies (28 atoms, 3×3×3 k-mesh, bands at 32 k-points): 1.9 min on 4 vCPUs (Intel Xeon 6975P-C).", "r²SCAN single point with band energies (28 atoms, 3×3×3 k-mesh, bands at 53 k-points): 53 s on 16 vCPUs (AMD EPYC).", "r²SCAN+SOC single point with band energies (28 atoms, 3×3×3 k-mesh, with a search for the band edges over many further k-points): 1.7 min on 16 vCPUs (AMD EPYC).", "Together these used 51 vCPU-minutes."]}}